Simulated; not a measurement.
{"formula": "Ti5PtSb2", "space_group": "I4/mcm", "property": "relaxed structure and formation energy", "method": {"name": "r²SCAN", "program": "dft", "known_error": "On compounds other than oxides and halides in our tests, it missed measured formation enthalpies by 0.06 eV per atom and volumes by 1.6% on average. Its competing phases and elements may have used any of our builds. Put on one zero, their energies agreed within 0.13 meV per atom in nine of ten, but about one magnetic run in fifty ended in another state."}, "notes": ["A learned potential took the relaxation's first steps, and DFT finished it. No distortion of lower symmetry was looked for, except any that an order of spins or orbitals brings, so the crystal may be unstable against one.", "The values with spin–orbit coupling rest on a further run, with no atom moved and the spins started along c. All the others leave it out.", "The hull is built from a list of measured and predicted phases of these elements, in the same method. Most of those were relaxed by a learned potential and then loosely by DFT, which in a few left the potential's cell as it was.", "In our tests the cohesive energies of 22 transition metals missed by 0.4 eV per atom on average, and a compound carries its elements' errors in proportion.", "The states at the Fermi level are averaged over about 0.1 eV.", "A label such as Ti1 counts that element's sites, in the structure's order.", "The formation energy is relative to ω-Ti (lower in r²SCAN than its usual form), fcc Pt and rhombohedral Sb.", "Our list of phases has no other structure of this formula, so none was compared."], "caution": "Some of these results are doubtful; see the notes after them.", "values": {"formation_energy_eV_per_atom": -0.674, "energy_above_hull_meV_per_atom": 9, "cohesive_energy_eV_per_atom": 4.95, "band_gap_eV": 0.0, "states_at_fermi_level_per_eV_per_atom": 0.77, "unenhanced_sommerfeld_coefficient_mJ_per_K2_per_mol_of_atoms": 1.81, "density_g_per_cm3": 7.85, "volume_Å3_per_atom": 17.92, "magnetic_order": "ferromagnetic", "kind_of_order_is_decided_in_this_method": false, "net_moment_μB_per_formula_unit": 1.83, "formation_energy_with_spin_orbit_eV_per_atom": -0.674, "band_gap_with_spin_orbit_eV": 0.0, "states_at_fermi_level_with_spin_orbit_per_eV_per_atom": 0.79, "dimensions_of_bonding": 3, "is_polar": false, "nearest_neighbours_Å": {"Pt–Pt": 2.63, "Ti–Ti": 2.63, "Ti–Pt": 2.73, "Ti–Sb": 2.74}, "neighbours": {"Ti1": "10 Ti (2 at 2.63 and 8 at 3.34 Å) and 4 Sb at 2.74 Å", "Ti2": "2 Pt at 2.73 Å, 4 Sb (1 at 2.79, 1 at 2.80 and 2 at 3.06 Å) and 9 Ti at 3.06 to 3.38 Å", "Pt": "2 Pt at 2.63 Å and 8 Ti at 2.73 Å", "Sb": "10 Ti at 2.74 to 3.06 Å"}, "shortest_distances_of_other_pairs_Å": {"Sb–Sb": 3.69}, "lowest_mixture_of_other_formulas": [{"formula": "Ti10PtSb5", "space_group": "I422", "share_of_atoms": 0.8, "formation_energy_eV_per_atom": -0.636, "structure_is_by_analogy": true}, {"formula": "Ti5Pt3", "space_group": "P-4m2", "share_of_atoms": 0.2, "formation_energy_eV_per_atom": -0.866, "structure_is_by_analogy": true}], "energy_above_that_mixture_meV_per_atom": 9}, "structure": {"cell": {"a": 10.44, "c": 5.261}, "sites": [["Ti", "4b", 0, 0.5, 0.25], ["Ti", "16k", 0.075, 0.2161, 0], ["Pt", "4a", 0, 0, 0.25], ["Sb", "8h", 0.1625, 0.6625, 0]], "relaxed_in": "r²SCAN", "before_relaxation": {"source": "a calculated one, made by putting other elements into a structure from the Materials Project or the Crystallography Open Database and relaxing it with the learned potential PET-OMat", "space_group": "I4/mcm", "cell": {"a": 10.492, "c": 5.237}, "sites": [["Ti", "4b", 0, 0.5, 0.25], ["Ti", "16k", 0.0732, 0.2157, 0], ["Pt", "4a", 0, 0, 0.25], ["Sb", "8h", 0.1641, 0.6641, 0]]}}, "notes_on_the_results": {"notes": ["The magnetic order is undecided, since the lowest states are too close to rank with confidence. DFT often gives a metal weak moments that the real one lacks, so this one's may not be real."]}, "run_times": {"relaxation_and_ground_state": ["The learned potential PET-MAD, first guess at the structure, which DFT may not use (16 atoms): 14 s on 4 vCPUs (AMD EPYC).", "r²SCAN single point, 3 runs (16 atoms): from 16 s (160 k-points, light settings) to 30 s (160 k-points, spin-polarised, light settings) on 4 vCPUs (AMD EPYC), summing to 63 s.", "r²SCAN single point, 24 runs (spin-polarised): from 19 s (16 atoms, 160 k-points, light settings) to 75 s (32 atoms, 160 k-points) on 16 vCPUs (AMD EPYC), summing to 14 min.", "r²SCAN relaxation, 2 runs (spin-polarised): 22 s (16 atoms, 160 k-points, 4 steps) and 53 s (32 atoms, 72 k-points, 5 steps) on 16 vCPUs (AMD EPYC).", "r²SCAN single point, 8 runs (spin-polarised, light settings): from 32 s to 5.4 min (both of those: 16 atoms, 160 k-points) on 16 vCPUs (AMD EPYC), summing to 17 min.", "r²SCAN single point with band energies (16 atoms, 320 k-points, bands at 129 k-points, spin-polarised): 51 s on 16 vCPUs (AMD EPYC).", "r²SCAN single point with density of states (16 atoms, 81 k-points, 648-point k-mesh for the density of states, spin-polarised): 21 s on 16 vCPUs (AMD EPYC).", "r²SCAN+SOC single point with density of states (16 atoms, 81 k-points, 648-point k-mesh for the density of states): 73 s on 16 vCPUs (AMD EPYC).", "Together these used 9.3 vCPU-hours."]}}